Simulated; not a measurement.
{"property": "capture of carriers at a defect's level", "host": "zinc-blende GaAs", "formula": "GaAs", "space_group": "F-43m", "defect": "O on a site of As next to an interstitial H", "symbol": "O_As–H_i", "level": "(+2/+1)", "series": ["Capture at the levels of O_As–H_i in zinc-blende GaAs", "Capture at the (+2/+1) level of O_As in zinc-blende GaAs, alone and with a neighbouring defect", "Capture at the (+2/+1) level of H_i in zinc-blende GaAs, alone and with a neighbouring defect"], "method": "Every value is calculated by DFT, and not measured, in our plane-wave PAW DFT code. Each is under its method's name: the screened hybrid HSE06; DD-r²SCAN, which is r²SCAN with a share of 1/ε∞ = 0.086 of unscreened exact exchange; the middle-range hybrid HISS; or plain r²SCAN, whose gap is too narrow. The cell has 216 sites, on r²SCAN's lattice, with one mean-value k-point and smooth cutoffs centred on 510 eV (HSE06 and HISS) and 540 eV (DD-r²SCAN and r²SCAN). The defect's runs and the band edges take large frozen cores for As. Each charge's start came from a search of many sites, shapes and spins in r²SCAN and HSE06, on an earlier build. HSE06 relaxed those starts. To find two states that a downhill path joins, one charge's structure is then given the other charge and relaxed. Each method relaxed both states at those spins, and followed each along the line through the minima, with closed shells kept unpolarised. Lower electronic states were searched for at both minima's structures, and not at the other points. The points take a looser SCF tolerance than the default, which moved a test's energy by under 0.2 meV. Where the carrier leaves its orbital on the defect, the difference of the two curves is extended as a straight line. Levels have Kumagai and Oba's correction (Phys. Rev. B 89, 195205), and count from that method's own band edges. The ions beyond the cell are added, as a second vibration that a point charge displaces, to the relaxation energies, Huang–Rhys factors, light, barriers and cross-sections. Cross-sections follow Alkauskas, Yan and Van de Walle (Phys. Rev. B 90, 075202), on each method's anharmonic curves. All take HSE06's electron–phonon coupling with the bands within 26 meV of the edge, uncorrected for the cell's charge, and a point charge's Sommerfeld factor at HSE06's harmonic mean mass. That analysis is by our own code. There is no spin–orbit coupling, dispersion term, vibrational entropy or narrowing of the gap by vibrations.", "lab_check": {"result": "This kind missed most of the marks that were set before it was compared with measurements. Only its levels passed. The figures are HSE06's, mostly for Si, Ge and GaN, and no gate oxide or silicon nitride was checked.", "levels": "Passed in HSE06 and DD-r²SCAN, and missed in the other two. 55 of 57 were found, and missed by 0.13 eV on average (10% of the gap), and by up to 0.67. DD-r²SCAN's missed by 0.13, HISS's by 0.18 and r²SCAN's by 0.28. Differences within a host missed by 0.14 eV, which is 90% of their mean size, though those over 0.2 eV had the right sign in 93% of pairs. The only three in oxides (Ga₂O₃ and ZnO) were all about 0.4 eV too shallow (34 to 71% of their depth). HSE06's gaps of GaN and AlN are 8% too narrow, and the other hybrids' 5 to 16% too wide. Oxides' gaps may be further off.", "relaxation_energies": "Missed. 20 were too large by 0.17 eV on average (53% of the measured mean), as an offset and not a factor, and the other hybrids' were larger still. In GaN about 0.07 eV of that comes from how the measured ones are defined. Changes within a host were good to 28%, and those over 0.1 eV had the right sign in 96% of pairs. Ten phonon energies were 37% too low, largely as they leave out the ions beyond the cell.", "light": "Missed. All 16 energies were too low, by 0.45 eV on average (17%; DD-r²SCAN's missed by 12% and HISS's by 11%) and by up to 1.3 in ZnO, though changes over 0.2 eV within a host all had the right sign. Ten widths in GaN were within 11% on average, but their order was unreliable.", "cross_sections": "Missed badly. 30 of 44 got a value. The 16 that release under three times their relaxation energy were off by a median factor of 10, and by up to 10⁵. The other 14 were off by a median factor of about 6,000, and by up to 10¹⁰ or more, nearly all too low, as were all 7 at attractive centres.", "barriers": "Missed. The cross-sections' own had a value for only 11, which missed by 0.02 eV on average, or as much as their size. Of the 16 classical barriers on the curves, 8 were under 0.1 eV, and the rest were 0.12 to 2.3 eV. So a high barrier or a small cross-section here doesn't show that the real capture is slow."}, "known_error": "A random sample, of 69 levels of 25 defects, was repeated in HSE06 in a cell about twice as large, at one k-point. In gaps over 2 eV the levels moved by 0.3% of the gap on average, the relaxation energies by 1.5% of their mean and the barriers by 5% of theirs. In narrower gaps those were 1.3%, 7% and 27%, the last mostly in a few cases. Cross-sections typically moved under twofold, but at worst by over 10⁵ (in Ge). By the later, fuller set of those repeats, about one in nine distances between the minima, and one in seven Huang–Rhys factors, moved by 10% or more. Searching 26 crossings in all coordinates changed their barriers by about 20% of their mean, and lowered 5 by over 0.1 eV. In a small cell, VASP's HSE06 repeated 172 sums of the two relaxation energies to 0.3% of their mean in the wider gaps, and to 0.5% in the narrower. In one more it ended in another electronic state, and was 55% higher. A barrier that rests on an extended curve is rough. Searching 61 defects again, with three times the random moves, found a lower state at 7 of their 183 stable charges (4%).", "definitions": "Q is the mass-weighted distance along the straight line from the higher charge's minimum (x = 0) to the lower's (x = 1). A charge's relaxation energy is its energy at the other's structure above its own minimum. Its phonon energy is from the cell's curvature along Q about that minimum, and its Huang–Rhys factor counts the phonons in its relaxation. A barrier on the curves is the least classical energy at which the two states meet, with the carrier at its band's edge. Tunnelling or a crossing off the line can make a real activation energy far lower, and a repulsive centre's field adds to it. Marcus's is (released − λ)²/4λ, for the mean relaxation energy λ, where the two are within twofold. A capture is inverted if it releases more than the final charge's relaxation energy. Light's energies are vertical ones, between the level and that band's edge. They're given where they lie in the gap and both charges keep the carrier on the defect, and don't show that it glows. A width is at half height, for a Gaussian. It takes one vibration along the line for all those in the cell, and so is narrower than they would give wherever soft and stiff ones both take part. A cross-section is for direct capture by many phonons alone, into one final structure, and is the coefficient over √(3kT/m), with the density-of-states mass. It leaves out capture through excited or hydrogen-like states, other vibrations, Auger capture and light, so a real one can be far larger. The carrier is taken to be in its band, though many oxides trap holes by themselves. A host's atom between the sites, with an empty site beside it, has sometimes just swung aside by about 1 Å, with its bonds whole. A small v is a vacancy.", "notes_with_values_in_HSE06_unless_they_name_another_method": ["Some of these results are doubtful; see the notes after them."], "band_gap_eV": {"HSE06": 1.35, "DD-r²SCAN": 1.35, "HISS": 1.72, "r²SCAN": 0.96}, "level_above_valence_band_eV": {"HSE06": 0.57, "DD-r²SCAN": 0.49, "HISS": 0.75, "r²SCAN": 0.27}, "distance_between_the_minima_u½Å": {"HSE06": 4.53, "DD-r²SCAN": 4.48, "HISS": 4.38, "r²SCAN": 4.48}, "longest_move_of_an_atom_Å": {"HSE06": 0.89, "DD-r²SCAN": 0.83, "HISS": 0.85, "r²SCAN": 0.81}, "part_of_each_relaxation_energy_from_ions_beyond_the_cell_eV": 0.01, "states": [{"charge": 2, "net_spin_μB": 0, "structure_in_HSE06": "One H lies between the sites, with 1 O at 0.97 Å and 3 Ga at 2.41 to 2.70 Å. One O lies 0.79 Å from a 4-fold site of As, with 1 H at 0.97 Å and 2 Ga at 2.05 Å. Those two atoms are 0.97 Å apart.", "relaxation_energy_eV": {"HSE06": 0.56, "DD-r²SCAN": 0.54, "HISS": 0.61, "r²SCAN": 0.47}, "phonon_energy_meV": {"HSE06": 26, "DD-r²SCAN": 24, "HISS": 27, "r²SCAN": 22}, "Huang_Rhys_factor": {"HSE06": 22.0, "DD-r²SCAN": 22.0, "HISS": 22.0, "r²SCAN": 21.0}}, {"charge": 1, "net_spin_μB": 1, "structure_in_HSE06": "One H lies between the sites, with 1 O at 0.99 Å and 3 Ga at 2.27 to 2.47 Å. One O lies 0.79 Å from a 4-fold site of As, with 1 H at 0.99 Å and 2 Ga at 2.01 to 2.02 Å. Those two atoms are 0.99 Å apart.", "relaxation_energy_eV": {"HSE06": 0.53, "DD-r²SCAN": 0.56, "HISS": 0.56, "r²SCAN": 0.51}, "phonon_energy_meV": {"HSE06": 27, "DD-r²SCAN": 26, "HISS": 28, "r²SCAN": 24}, "Huang_Rhys_factor": {"HSE06": 19.0, "DD-r²SCAN": 22.0, "HISS": 20.0, "r²SCAN": 21.0}}], "electron_capture": {"reaction": "O_As–H_i(+2) + e⁻ → O_As–H_i(+1)", "centre": "attractive", "energy_released_eV": {"HSE06": 0.78, "DD-r²SCAN": 0.86, "HISS": 0.97, "r²SCAN": 0.68}, "barrier_on_the_curves_eV": {"HSE06": "not found, as the level stops moving", "DD-r²SCAN": "not found, as the level stops moving", "HISS": "not found, as the level stops moving", "r²SCAN": "not found, as the level stops moving"}, "Marcus's_barrier_eV": {"HSE06": 0.02, "DD-r²SCAN": 0.04, "HISS": 0.06, "r²SCAN": 0.02}, "emitted_light_eV": {"HSE06": 0.25, "DD-r²SCAN": 0.3, "HISS": 0.41, "r²SCAN": 0.17}, "its_width_at_0_K_eV": {"HSE06": 0.1, "DD-r²SCAN": 0.11, "HISS": 0.1, "r²SCAN": 0.11}, "absorbed_light_that_frees_the_carrier_eV": {"HSE06": 1.34, "HISS": 1.59}, "no_cross_section": "The curves give none."}, "hole_capture": {"reaction": "O_As–H_i(+1) + h⁺ → O_As–H_i(+2)", "centre": "repulsive", "energy_released_eV": {"HSE06": 0.57, "DD-r²SCAN": 0.49, "HISS": 0.75, "r²SCAN": 0.27}, "barrier_on_the_curves_eV": {"HSE06": 0.0, "DD-r²SCAN": 0.0, "HISS": 0.02, "r²SCAN": 0.05}, "Marcus's_barrier_eV": {"HSE06": 0.0, "DD-r²SCAN": 0.0, "HISS": 0.01, "r²SCAN": 0.02}, "emitted_light_eV": {"HISS": 0.13}, "absorbed_light_that_frees_the_carrier_eV": {"HSE06": 1.1, "DD-r²SCAN": 1.04, "HISS": 1.31, "r²SCAN": 0.79}, "direct_multiphonon_cross_section_at_300_K_cm²": {"HSE06": 1.9e-15, "DD-r²SCAN": 1.4e-15, "HISS": 8.5e-16, "r²SCAN": 2.1e-16}, "its_range_among_the_hybrids_in_decades": 0.3, "in_HSE06": {"coupling_eV_per_u½Å": 0.0078, "coupling_taken_at": "O_As–H_i(+2)", "Sommerfeld_factor_at_300_K": 0.13, "coefficient_at_300_K_cm³_per_s": 2.8e-08, "cross_section_cm²": {"150 K": 1.5e-15, "450 K": 1.8e-15}, "its_activation_energy_near_300_K_eV": 0.0}}, "agreement_between_methods": {"the_level_lies": {"in the gap's lower half": "HSE06, DD-r²SCAN, HISS and r²SCAN"}, "the_electron's_capture_is": {"inverted": "HSE06, DD-r²SCAN, HISS and r²SCAN"}, "the_hole's_capture_is": {"inverted": "HSE06 and HISS", "not inverted": "DD-r²SCAN and r²SCAN"}, "range_of_λ_among_the_hybrids_as_percent_of_its_mean": 8}, "atoms_in_HSE06": {"orbital_that_takes_the_carrier": "By Löwdin's projections at x = 0.5 and one k-point, which can make like atoms differ, it has 42% on Ga3 (mostly p) and 6% on Ga4 (mostly p), and 8% on the half of the atoms that is furthest from the defect.", "bonds_and_near_distances_that_change_most_Å_from_+2_to_+1": ["Ga5–As1 2.510 → 2.458", "Ga3–As3 2.385 → 2.432", "Ga3–As2 2.385 → 2.430", "Ga3–As1 2.406 → 2.451", "Ga1–O1 2.049 → 2.013", "Ga2–O1 2.051 → 2.015"], "columns": "atom | place at x = 0, in Å from the defect's middle | move to x = 1, in Å | moments at x = 0 and 1, in μB | Bader charges likewise", "nearest_atoms": ["O1 | 0.12 -0.33 -0.33 | 0.00 -0.24 -0.24 | 0.00 0.07 | -1.26 -1.29", "H1 | -0.12 0.33 0.33 | -0.56 -0.49 -0.49 | 0.00 0.09 | 0.55 0.49", "Ga1 | 0.90 -1.78 0.88 | -0.02 0.00 -0.04 | 0.00 0.02 | 1.04 1.05", "Ga2 | 0.90 0.89 -1.79 | -0.02 -0.04 0.00 | 0.00 0.02 | 1.03 1.05", "Ga3 | -2.44 1.30 1.29 | 0.26 -0.26 -0.26 | 0.00 0.35 | 0.75 0.53", "As1 | -0.62 2.40 2.40 | -0.06 0.00 0.00 | 0.00 0.05 | -0.83 -0.80", "Ga4 | -2.36 -2.14 -2.15 | 0.05 0.05 0.05 | 0.00 0.03 | 0.78 0.78", "As2 | -3.55 -0.48 2.44 | 0.01 0.05 -0.01 | 0.00 0.06 | -0.80 -0.81", "As3 | -3.55 2.44 -0.49 | 0.01 -0.01 0.05 | 0.00 0.06 | -0.80 -0.81", "Ga5 | -2.09 3.84 3.83 | 0.01 -0.01 -0.01 | 0.00 0.02 | 0.80 0.81"]}, "curves_in_HSE06": {"columns": "x | Q in u½Å | the cell's energy in eV above its own minimum, of O_As–H_i(+2) | of O_As–H_i(+1). Brackets mark a point that the curve leaves out, as one charge's electrons are changing their state there or before it, and a dash one that wasn't obtained.", "points": ["-1.10 | -4.97 | 2.527 | (2.976)", "-0.78 | -3.56 | 1.371 | (1.930)", "-0.52 | -2.38 | 0.609 | 1.215", "-0.32 | -1.45 | 0.214 | 0.820", "0.00 | 0.00 | 0.000 | 0.512", "0.12 | 0.57 | 0.023 | 0.455", "0.25 | 1.13 | 0.079 | 0.403", "0.38 | 1.70 | 0.148 | 0.343", "0.50 | 2.27 | 0.216 | 0.268", "0.62 | 2.83 | 0.279 | 0.180", "0.75 | 3.40 | 0.346 | 0.093", "0.88 | 3.97 | 0.430 | 0.026", "1.00 | 4.53 | 0.549 | 0.000", "1.30 | 5.88 | 1.037 | 0.182", "1.53 | 6.95 | (1.624) | 0.593", "1.83 | 8.29 | (2.443) | 1.338", "2.16 | 9.81 | – | 2.274"]}, "host_crystal": {"primitive_cell_Å": ["2.8340 -2.8341 0.0000", "-2.8340 0.0000 -2.8340", "2.8340 2.8341 0.0000"], "supercell_matrix": [[3, 6, 3], [3, 0, 3], [3, 0, -3]], "nearest_image_Å": 17, "means_over_directions_in_r²SCAN": {"optical_permittivity": 11.67, "static_permittivity": 13.6, "mean_longitudinal_optical_phonon_meV": 36}, "masses_of_one_band_and_valley_in_HSE06": {"electron": {"density_of_states": 0.061, "harmonic_mean": 0.061}, "hole": {"density_of_states": 0.58, "harmonic_mean": 0.13}}}, "notes_on_the_results": {"notes_with_values_in_HSE06_unless_they_name_another_method": ["O_As–H_i(+1) is never the lowest charge (a negative U), by at least 0.19 eV: +2 and 0 are equal at 0.39 eV from the valence band's edge.", "In HSE06, DD-r²SCAN, HISS and r²SCAN the level stops moving along the line before it reaches the conduction band. An excited state, which an extended curve may follow, or other motions could still take it there, so this doesn't show that electrons are captured slowly.", "In HSE06, DD-r²SCAN, HISS and r²SCAN an atom moves by over 0.6 Å, so one straight vibration describes the change only roughly.", "In this host bonds that should be equal can come out slightly unequal. "]}, "run_times": ["HSE06 relaxation and search for lower electronic states in our DFT code, 3 runs (217 atoms): 48 to 86 s each on one H100.", "HSE06 in our DFT code: both charges' relaxations, the points of both curves, and the searches for lower electronic states (217 atoms): 731 s on one H100.", "HSE06 relaxation of the perfect supercell, and band edges in the primitive cell, in our DFT code (216 atoms): 16 s on one H100.", "HSE06 electron–phonon couplings with the band edges in our DFT code (217 atoms): 646 s on one H100.", "DD-r²SCAN in our DFT code: both charges' relaxations, the points of both curves, and the searches for lower electronic states (217 atoms): 677 s on one H100.", "DD-r²SCAN relaxation of the perfect supercell, and band edges in the primitive cell, in our DFT code (216 atoms): 33 s on one H100.", "HISS in our DFT code: both charges' relaxations, the points of both curves, and the searches for lower electronic states (217 atoms): 689 s on one H100.", "HISS relaxation of the perfect supercell, and band edges in the primitive cell, in our DFT code (216 atoms): 32 s on one H100.", "r²SCAN in our DFT code: both charges' relaxations, the points of both curves, and the searches for lower electronic states (217 atoms): 4,751 s on 32 vCPUs (AMD EPYC 9755).", "r²SCAN relaxation of the perfect supercell, and band edges in the primitive cell, in our DFT code (216 atoms): 182 s on 32 vCPUs (Intel Xeon)."]}